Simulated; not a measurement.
{"formula": "Pb8Cd(BO3)6", "space_group": "R-3", "property": "refractive index and optical absorption", "method": {"name": "r²SCAN by independent particles, moved to HSE06's gap, without excitons, local fields, phonons or spin–orbit coupling", "program": "dft", "known_error": "In our tests on 54 crystals with direct gaps over 1.2 eV, it missed the refractive index measured below the gap by 3% on average, while Abbe numbers were about a quarter too high, and absorption near the edge was often only half the measured."}, "notes": ["If p, d or f levels of Pb form a band edge, spin–orbit coupling mixes them, which can brighten a weak or forbidden transition, though not one that parity forbids, and can shrink the spread between polarisations.", "Coordinates of k are in the reciprocal axes of the conventional cell.", "The remaining notes are on the crystal's structure and ground state.", "The gap in r²SCAN is typically 20 to 30% too narrow, by our tests.", "With spin–orbit coupling a gap in r²SCAN is usually too narrow, so it needn't be nearer the real one than the gap without."], "caution": "Some of these results are doubtful; see the notes after them.", "structure": {"cell": {"a": 9.663, "c": 18.884}, "sites": [["Pb", "6c", 0, 0, 0.1901], ["Pb", "18f", 0.0299, 0.2713, 0.5827], ["Cd", "3a", 0, 0, 0], ["B", "18f", 0.0132, 0.6031, 0.5694], ["O", "18f", 0.0018, 0.4025, 0.1317], ["O", "18f", 0.0323, 0.1953, 0.0778], ["O", "18f", 0.0672, 0.5581, 0.4155]], "relaxed_in": "r²SCAN", "starting_structure": "a calculated one from the Materials Cloud three-dimensional crystals database, as copied in the data set Massive Atomic Diversity"}, "values": {"refractive_index_at_long_wavelengths": 2.0, "electronic_permittivity": 3.99, "refractive_index_at_589_nm": 2.06, "refractive_index_at_589_nm_by_polarisation": {"across c": 2.08, "along c": 1.99}, "birefringence_at_long_wavelengths": 0.079, "birefringence_at_589_nm": 0.091, "abbe_number": 24, "onset_of_direct_absorption_at_1_per_μm_eV": 4.13, "onset_above_band_gap_eV": 0.1, "onset_of_direct_absorption_at_10_per_μm_eV": 4.62, "direct_absorption_at_589_nm_per_μm": 0, "efficiency_of_an_ideal_solar_cell_0.5_μm_thick_by_direct_absorption_percent": 0.0}, "ground_state": {"method": "r²SCAN", "program": "dft", "energy_above_hull_meV_per_atom": 1, "magnetic_order": "none"}, "notes_on_the_results": {"notes": ["Every transition is moved up by 0.73 eV, which makes the least direct gap 4.13 eV, as in HSE06. The band gap in HSE06 is 4.04 eV, and without phonons nothing is absorbed between the two.", "The transition across r²SCAN's least direct gap, at a point near k = (0.54, −0.1, 0.45), is weak: its Kane energy 2|p|²/m is 0.30 eV, as a mean over polarisations (0.44 across c and 0.00 along c). The first transition at that point whose mean Kane energy is 1 eV or more lies 0.89 eV higher.", "Some polarisation reaches 1 per μm at 4.13 eV, and at 4.33 eV all of them do, a spread of 0.19 eV. By axis, it is first reached at 4.13 eV across c and 4.33 eV along c.", "Up to 11 eV, the mean ε₂, smoothed, has a peak of 5.4 at 6.7 eV.", "Spin–orbit coupling, which is left out, narrows the least direct gap by 0.11 eV, and may move the onsets by as much.", "The onsets share the error of HSE06's gap. In our tests on crystals other than halides to which it gave 4 to 6 eV, HSE06 missed 14 measured band gaps by 0.4 eV on average, nearly always too narrow, and 28 edges of absorption by as much, either way."]}, "run_times": {"this_property": ["HSE06 single point with band energies (33 atoms, 16 k-points, bands at 3 k-points): 57 s on 16 vCPUs (AMD EPYC).", "r²SCAN single point with independent-particle optics, 2 runs (33 atoms, 50 k-points): 19 s (1 k-point for the optics, 54 empty bands) and 3.0 min (106 empty bands) on 16 vCPUs (AMD EPYC).", "Together these used 67 vCPU-minutes."]}}